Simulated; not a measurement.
{"formula": "Ni3Cu", "space_group": "Pnma", "property": "relaxed structure and formation energy", "method": {"name": "r²SCAN", "program": "dft", "known_error": "On magnetic metals in our tests, it missed measured formation enthalpies by 0.08 eV per atom and volumes by 2% on average. Its competing phases and elements may have used any of our builds. Put on one zero, their energies agreed within 0.13 meV per atom in nine of ten, but about one magnetic run in fifty ended in another state."}, "notes": ["A learned potential took the relaxation's first steps, and DFT finished it. No distortion of lower symmetry was looked for, except any that an order of spins or orbitals brings, so the crystal may be unstable against one.", "The hull is built from a list of measured and predicted phases of these elements, in the same method. Most of those were relaxed by a learned potential and then loosely by DFT, which in a few left the potential's cell as it was.", "In our tests the cohesive energies of 22 transition metals missed by 0.4 eV per atom on average, and a compound carries its elements' errors in proportion.", "The states at the Fermi level are averaged over about 0.1 eV.", "A label such as Ni1 counts that element's sites, in the structure's order.", "The formation energy is relative to ferromagnetic fcc Ni and fcc Cu.", "r²SCAN can give a metal moments that are too large, or that the real one lacks, and can choose the wrong order."], "caution": "Some of these results are doubtful; see the notes after them.", "values": {"formation_energy_eV_per_atom": 0.057, "energy_above_hull_meV_per_atom": 57, "cohesive_energy_eV_per_atom": 4.41, "band_gap_eV": 0.0, "states_at_fermi_level_per_eV_per_atom": 0.98, "unenhanced_sommerfeld_coefficient_mJ_per_K2_per_mol_of_atoms": 2.32, "density_g_per_cm3": 9.28, "volume_Å3_per_atom": 10.72, "magnetic_order": "ferromagnetic", "kind_of_order_is_decided_in_this_method": true, "net_moment_μB_per_formula_unit": 1.87, "dimensions_of_bonding": 3, "is_polar": false, "nearest_neighbours_Å": {"Ni–Ni": 2.43, "Ni–Cu": 2.45}, "neighbours": {"Ni1": "8 Ni (2 at 2.43, 4 at 2.46 and 2 at 2.50 Å) and 4 Cu (1 at 2.45, 1 at 2.49 and 2 at 2.50 Å) [anticuboctahedron]", "Ni2": "9 Ni at 2.43 to 2.50 Å and 3 Cu (1 at 2.48, 1 at 2.49 and 1 at 2.50 Å) [cuboctahedron]", "Cu": "10 Ni at 2.45 to 2.50 Å and 2 Cu at 2.45 Å [anticuboctahedron]"}, "lowest_mixture_of_other_formulas": [{"formula": "Ni", "share_of_atoms": 0.75}, {"formula": "Cu", "share_of_atoms": 0.25}], "energy_above_that_mixture_meV_per_atom": 57}, "structure": {"cell": {"a": 4.269, "b": 8.121, "c": 4.949}, "sites": [["Ni", "4c", 0.0841, 0.25, 0.1324], ["Ni", "8d", 0.2465, 0.5017, 0.8769], ["Cu", "4c", 0.0825, 0.25, 0.6279]], "relaxed_in": "r²SCAN", "before_relaxation": {"source": "a calculated one from the Alexandria database", "space_group": "Pnma", "cell": {"a": 4.323, "b": 8.208, "c": 5.008}, "sites": [["Ni", "4c", 0.0845, 0.25, 0.1309], ["Ni", "8d", 0.2468, 0.5017, 0.8766], ["Cu", "4c", 0.083, 0.25, 0.6272]]}}, "notes_on_the_results": {"notes": ["Another structure of this formula, one from Alexandria in space group R-3m, lies 31 meV per atom below the crystal. That structure has a formation energy of 0.026 eV per atom and 10.7 Å³ per atom, and is listed with 4 atoms in its primitive cell. On its own mesh of k-points, that structure's gap is zero in r²SCAN."]}, "run_times": {"relaxation_and_ground_state": ["The learned potential PET-OMat, first guess at the structure, which DFT may not use (16 atoms): 9 s on 4 vCPUs (AMD EPYC).", "r²SCAN single point, 2 runs (16 atoms): 29 s (252 k-points, light settings) and 35 s (48 k-points, spin-polarised) on 4 vCPUs (Intel Xeon).", "r²SCAN single point, 7 runs (16 atoms, spin-polarised): from 8 s (252 k-points, light settings) to 1.8 min (480 k-points) on 16 vCPUs, summing to 5.2 min.", "r²SCAN relaxation, 3 runs (16 atoms, spin-polarised): from 27 s (224 k-points, 5 steps) to 2.5 min (480 k-points, 4 steps) on 16 vCPUs, summing to 4.2 min.", "r²SCAN single point, 4 runs (16 atoms, 252 k-points, spin-polarised, light settings): 54 s to 11 min each on 16 vCPUs, summing to 15 min.", "r²SCAN single point (16 atoms, 252 k-points, spin-polarised, light settings): 5.6 min on 32 vCPUs (Intel Xeon).", "r²SCAN single point, with its SCF unconverged (16 atoms, 252 k-points, spin-polarised, light settings): 14 min on 16 vCPUs (Intel Xeon).", "r²SCAN single point with band energies (16 atoms, 480 k-points, bands at 240 k-points, spin-polarised): 53 s on 16 vCPUs (AMD EPYC).", "Together these used 14 vCPU-hours."]}}